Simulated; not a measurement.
{"formula": "Co6NiPt", "space_group": "C2/m", "property": "relaxed structure and formation energy", "method": {"name": "r²SCAN", "program": "dft", "known_error": "On magnetic metals in our tests, it missed measured formation enthalpies by 0.08 eV per atom and volumes by 2% on average. Its competing phases and elements may have used any of our builds. Put on one zero, their energies agreed within 0.13 meV per atom in nine of ten, but about one magnetic run in fifty ended in another state."}, "notes": ["A learned potential took the relaxation's first steps, and DFT finished it. No distortion of lower symmetry was looked for, except any that an order of spins or orbitals brings, so the crystal may be unstable against one.", "The values with spin–orbit coupling rest on a further run, with no atom moved and the spins started along c. All the others leave it out.", "The hull is built from a list of measured and predicted phases of these elements, in the same method. Most of those were relaxed by a learned potential and then loosely by DFT, which in a few left the potential's cell as it was.", "In our tests the cohesive energies of 22 transition metals missed by 0.4 eV per atom on average, and a compound carries its elements' errors in proportion.", "The states at the Fermi level are averaged over about 0.1 eV.", "A label such as Co1 counts that element's sites, in the structure's order.", "The formation energy is relative to ferromagnetic fcc Co (lower in r²SCAN than its usual form), ferromagnetic fcc Ni and fcc Pt.", "Our list of phases has no other structure of this formula, so none was compared.", "r²SCAN puts the magnetic metals Cr, Fe and Co too low in energy beside many of their compounds, so one that has been made can seem unstable, most of all where that element is among its competing phases. In our tests, the formation energies of CoSb, Co₂P, Zr₂Co, HfCo₂, FeGe, FeSi and Cr₃Si lay about 0.1 to 0.2 eV per atom above measured ones, but those of Pt's alloys with Cr or Fe (CrPt₃, FePt, FePt₃ and Fe₃Pt) lay about as far below.", "r²SCAN can give a metal moments that are too large, or that the real one lacks, and can choose the wrong order."], "structure": {"cell": {"a": 7.938, "b": 3.597, "c": 7.165, "beta": 116.63}, "sites": [["Co", "4i", 0.2441, 0, 0.3614], ["Co", "4i", 0.2545, 0, 0.8835], ["Co", "4i", 0.501, 0, 0.2407], ["Ni", "2a", 0, 0, 0], ["Pt", "2c", 0, 0, 0.5]], "relaxed_in": "r²SCAN", "before_relaxation": {"source": "a calculated one from the Alexandria database", "space_group": "C2/m", "cell": {"a": 8.005, "b": 3.6, "c": 7.209, "beta": 116.58}, "sites": [["Co", "4i", 0.2439, 0, 0.3635], ["Co", "4i", 0.255, 0, 0.8822], ["Co", "4i", 0.4996, 0, 0.2399], ["Ni", "2a", 0, 0, 0], ["Pt", "2c", 0, 0, 0.5]]}}, "values": {"formation_energy_eV_per_atom": -0.027, "energy_above_hull_meV_per_atom": 43, "cohesive_energy_eV_per_atom": 4.86, "band_gap_eV": 0.0, "states_at_fermi_level_per_eV_per_atom": 0.73, "unenhanced_sommerfeld_coefficient_mJ_per_K2_per_mol_of_atoms": 1.72, "density_g_per_cm3": 11.03, "volume_Å3_per_atom": 11.43, "magnetic_order": "ferromagnetic", "kind_of_order_is_decided_in_this_method": true, "net_moment_μB_per_formula_unit": 12.41, "formation_energy_with_spin_orbit_eV_per_atom": -0.025, "band_gap_with_spin_orbit_eV": 0.0, "states_at_fermi_level_with_spin_orbit_per_eV_per_atom": 0.76, "dimensions_of_bonding": 3, "is_polar": false, "nearest_neighbours_Å": {"Co–Co": 2.43, "Co–Ni": 2.44, "Co–Pt": 2.54}, "neighbours": {"Co1": "1 Ni at 2.44 Å, 8 Co at 2.49 to 2.66 Å and 3 Pt (1 at 2.54 and 2 at 2.56 Å) [cuboctahedron]", "Co2": "8 Co at 2.43 to 2.55 Å, 3 Ni (2 at 2.50 and 1 at 2.51 Å) and 1 Pt at 2.58 Å [cuboctahedron]", "Co3": "8 Co at 2.43 to 2.66 Å, 2 Ni at 2.49 Å and 2 Pt at 2.59 Å [cuboctahedron]", "Ni": "12 Co at 2.44 to 2.51 Å [cuboctahedron]", "Pt": "12 Co at 2.54 to 2.59 Å [cuboctahedron]"}, "shortest_distances_of_other_pairs_Å": {"Ni–Pt": 3.58, "Ni–Ni": 3.6, "Pt–Pt": 3.6}, "lowest_mixture_of_other_formulas": [{"formula": "Co3Ni", "space_group": "P6_3/mmc", "share_of_atoms": 0.5, "formation_energy_eV_per_atom": -0.021, "structure_is_from": "the Materials Project"}, {"formula": "Co3Pt", "space_group": "P6_3/mmc", "share_of_atoms": 0.5, "formation_energy_eV_per_atom": -0.117, "structure_is_from": "the Materials Project"}], "energy_above_that_mixture_meV_per_atom": 43}, "run_times": {"relaxation_and_ground_state": ["The learned potential PET-OMat, first guess at the structure, which DFT may not use (8 atoms): 8 s on 4 vCPUs (AMD EPYC).", "r²SCAN single point, 17 runs (8 atoms): from 19 s (400 k-points, light settings) to 3.2 min (400 k-points, spin-polarised, light settings) on 4 vCPUs (Intel Xeon), summing to 20 min.", "r²SCAN single point, 27 runs (spin-polarised): from 15 s (8 atoms, 1,024 k-points) to 1.7 min (16 atoms, 200 k-points, light settings) on 16 vCPUs, summing to 21 min.", "r²SCAN relaxation, 4 runs (spin-polarised): from 30 s (8 atoms, 1,024 k-points, 5 steps) to 2.3 min (16 atoms, 210 k-points, 7 steps) on 16 vCPUs, summing to 4.7 min.", "r²SCAN single point with band energies, 2 runs (8 atoms, 1,024 k-points, bands at 318 k-points, spin-polarised): 53 to 63 s each on 16 vCPUs (Intel Xeon).", "r²SCAN single point with density of states (8 atoms, 240 k-points, 1,920-point k-mesh for the density of states, spin-polarised): 10 s on 16 vCPUs (AMD EPYC).", "r²SCAN+SOC single point with density of states (8 atoms, 240 k-points, 1,920-point k-mesh for the density of states): 1.9 min on 16 vCPUs (Intel Xeon).", "Together these used 9.2 vCPU-hours."]}}